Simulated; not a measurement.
{"formula": "MgZn2O3", "space_group": "Cc", "property": "surface energy and band edges", "of": {"face": "(1 3 -3)", "terminations": ["MgZn2O3, with MgZn2O3 at 1.61 Å beneath it as cut", "MgZn2O3, with MgZn2O3 at 1.61 Å beneath it as cut"]}, "method": {"name": "r²SCAN on a slab, with HSE06 for the band edges that are marked so", "program": "dft", "known_error": "In our tests on ten faces, ionisation energies were on average 0.4 eV off in HSE06 and 0.8 in r²SCAN, and up to 1.1 and 1.7 too low (MgO), and seven faces' affinities 0.3 and 0.4 eV off on average, and up to 0.9 and 1.2; the surface energy is untested."}, "notes": ["The cut breaks 9.1 Zn–O (1.97 to 1.98 Å) and 4.6 Mg–O (1.96 Å) bonds per nm², for the two new faces together.", "The slab's two sides end in the same planes, but their atoms may lie differently, so its energy and stress are their means, and any pair of numbers has one for each.", "The slab is bare and stoichiometric. A learned potential (PET-OMat) chose its cut and starting positions, from which r²SCAN relaxed it, with its middle held. A reconstruction may have been missed.", "The remaining notes are on the crystal's structure and ground state.", "The gap of an oxide of Zn, Cd, In or tetravalent Sn in r²SCAN is often half the real one."], "values": {"mean_surface_energy_J_per_m2": 1.28, "ionisation_energy_eV": [5.98, 6.0], "electron_affinity_eV": [3.94, 3.96], "ionisation_energy_hse06_eV": [6.79, 6.82], "electron_affinity_hse06_eV": [3.54, 3.56], "mean_tensile_surface_stress_averaged_over_directions_N_per_m": -0.8, "outer_atoms_move_out_from_slab_middle_A": [{"Mg": -0.11, "O": -0.02, "Zn": -0.25}, {"Mg": -0.11, "O": -0.02, "Zn": -0.25}]}, "structure": {"cell": {"a": 5.576, "b": 9.65, "c": 5.587, "beta": 109.62}, "sites": [["Mg", "4a", 0, 0.0844, 0], ["Zn", "4a", 0.0005, 0.2495, 0.5022], ["Zn", "4a", 0.0031, 0.4174, 0.0023], ["O", "4a", 0.3742, 0.0837, 0.1265], ["O", "4a", 0.377, 0.25, 0.6264], ["O", "4a", 0.3783, 0.4184, 0.1275]], "relaxed_in": "r²SCAN", "starting_structure": "a calculated one from the Alexandria database", "slab": {"atoms": 132, "thickness_A": 17.7, "surface_cell": {"a": 9.65, "b": 9.66, "gamma": 109.4}}}, "ground_state": {"method": "r²SCAN", "program": "dft", "energy_above_hull_meV_per_atom": 47, "magnetic_order": "none"}, "run_times": {"this_property": ["The learned potential PET-OMat, first guess at the structure, which DFT may not use (12 atoms): 6 s on 4 vCPUs (AMD EPYC).", "The learned potential PET-OMat, screening and relaxations of candidate slabs, 3 runs (at most 128 atoms): from 43 s (1 face) to 6.1 min (15 faces) on 16 vCPUs, summing to 8.0 min.", "r²SCAN single point, 12 runs (cell with vacuum): from 14 s (36 atoms, 16 k-points) to 1.9 min (132 atoms, 9 k-points) on 16 vCPUs, summing to 9.3 min.", "r²SCAN single point, 6 runs: from 15 s (12 atoms, 80 k-points) to 48 s (36 atoms, 16 k-points, cell with vacuum) on 4 vCPUs, summing to 2.7 min.", "r²SCAN relaxation in a fixed cell, 8 runs (cell with vacuum, 4 steps): from 13 s (36 atoms, 9 k-points) to 59 s (132 atoms, 4 k-points) on 16 vCPUs (AMD EPYC), summing to 3.9 min.", "r²SCAN single point with band energies, 4 runs (cell with vacuum): from 58 s (60 atoms, 16 k-points, bands at 38 k-points) to 2.1 min (132 atoms, 9 k-points, bands at 14 k-points) on 16 vCPUs (AMD EPYC), summing to 6.1 min.", "r²SCAN single point with band energies, 2 runs (12 atoms, bands at 1 k-point): 11 s (4×4×4 k-mesh) and 11 s (60 k-points) on 4 vCPUs (AMD EPYC).", "HSE06 single point (12 atoms, 4×4×4 k-mesh): 10 s on 16 vCPUs (AMD EPYC).", "HSE06 single point, 4 runs (cell with vacuum): from 40 s (36 atoms, 9 k-points) to 2.5 min (84 atoms, 4 k-points) on 16 vCPUs, summing to 6.0 min.", "Together these used 9.1 vCPU-hours.", "These runs were for 4 cuts of its faces together."]}}